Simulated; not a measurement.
{"step": "PhEt* → cyclo[C(CHCH3)CHCHCHCHCH]* + H*", "abbreviations": {"PhEt": "ethylbenzene, C8H10"}, "face": "Ru(10-11)", "about": "Part of a network of reactions for the thermal atomic layer deposition of Ru on itself. The slab was cut from the crystal at rev-vdW-DF2's lattice (a = 2.711, c = 4.276 Å), and is 6.5 Å thick, with its lowest 50% of atoms held. In rev-vdW-DF2 its surface energy is 10% above that of the lowest face that was tried, (0001). In rev-vdW-DF2's tests of this slab with Cl, CO and an adatom, a finer k-mesh than the energies' moved an energy of adsorption by up to 0.02 eV (1.0%), a wider cell (where the site was the same) by 0.008 eV (0.4%), and more held layers by 0.09 eV (4.8%), where the percentages are of those energies' mean size.", "method": "Plane-wave PAW DFT in our DFT code. rev-vdW-DF2 made the structures and vibrations, from starts that learned potentials proposed, and r²SCAN+rVV10, optB88-vdW and RPBE are single points on those structures. optB88-vdW is close kin to rev-vdW-DF2, so their agreement shows little, and RPBE has no dispersion, so it binds large fragments too weakly. A star marks what is adsorbed. Each fragment is alone in its cell on a clean face, where a film that grows is crowded and rough. Energies are electronic, with no zero-point energy unless they say so. The slab is Ru56, with its lowest 28 atoms held, in a cell of 0.93 nm² by 25 Å, with a dipole correction. Its k-mesh is 2×2 shifted for structures and 3×3 for energies, which are extrapolated from a Gaussian smearing of 0.2 eV. Each energy had a search for lower electronic states. rev-vdW-DF2's also tested for a magnet, and the other methods have spin only where it found one. Wavenumbers are with the slab held still, so by the reduced mass the stretch of a bond to one of its atoms is too low, by up to about half where that atom is much the lighter. Reactants and products are each at their lowest found, and apart, from runs that aren't among those timed here. Free molecules and solids were relaxed in rev-vdW-DF2 too, in cells and meshes of their own, and each method has one cutoff for them and the slab. Atoms count as bonded within 1.22 times the sum of their covalent radii plus 0.1 Å, and hollows of different stacking aren't told apart.", "search": "The learned potential PET-MAD began 18 scans and 40 guesses with the bonds half made, and refined the lowest, which it also tried at 24 other places. Another learned potential climbed from 32 copies of the lowest tops. DFT tried 2 of the lowest paths, and a lower one may exist. Moves between sites and conformers are taken to be faster than the step. One calculator jumped between all these structures, which is the likely cause of any warning on its trajectory's energy.", "known_errors": ["Against 15 barriers of small molecules on Ru, Rh, Ir and NiAl, derived from measurements (three are those of functionals that match molecular beams, one of them RPBE), the mean absolute error was 0.41 eV (46% of the mean size) in rev-vdW-DF2, 0.50 (55%) in r²SCAN+rVV10, 0.35 (39%) in optB88-vdW and 0.16 (18%) in RPBE. On average rev-vdW-DF2 put the 7 from the gas 0.56 eV (77%) too low, the 5 splittings on the surface 0.29 eV (31%) too low and the 3 recombinations 0.28 eV (22%) too high. In rev-vdW-DF2, 29 differences between them of over 0.2 eV (0.87 on average) were 58% off, and 86% had the right sign. So rev-vdW-DF2 missed our pass mark (0.2 eV and 25%, with differences under 50% off and 85% right in sign). RPBE met it. Trends between faces are barely tested. No measured case had a halogen, a precursor or a large ligand, or was on Mo or a silicide.", "A random 162 steps were searched again on PET-MAD alone, about three times as hard and from another seed. In rev-vdW-DF2 its top was over 0.1 eV lower (about 14% of a typical barrier) in 24, and that much higher in 11. Only 10 of the lower ones were converged saddles that lead to the products, and those were at most 0.5 eV lower.", "As a test of the program alone, VASP made r²SCAN+rVV10 single points on the same structures for 1099 steps of smaller fragments without spin. Its barriers differed from our DFT code's by a mean 0.004 eV (0.6% of their mean size), and by at most 0.03."], "outcome": "The top is a saddle that was converged on DFT's forces, with a negative curvature along its mode. DFT relaxations from its two sides gave the structures before and after it. Those could stop at 0.05 eV/Å, so either may be a shelf and no true minimum.", "top_above_the_reactants_eV": {"rev-vdW-DF2": 0.11, "r²SCAN+rVV10": 0.09, "optB88-vdW": 0.17, "RPBE": 0.22, "range": "0.13 eV, 88% of their mean size (0.08 eV without RPBE)"}, "top_above_the_free_molecule_eV": {"rev-vdW-DF2": -2.7, "r²SCAN+rVV10": -3.17, "optB88-vdW": -2.38, "RPBE": -0.38, "range": "2.79 eV, 129% of their mean size (0.79 eV without RPBE)", "signs": "agree"}, "reaction_energy_eV": {"rev-vdW-DF2": -0.63, "r²SCAN+rVV10": -0.69, "optB88-vdW": -0.63, "RPBE": -0.51, "range": "0.18 eV, 29% of their mean size (0.06 eV without RPBE)", "signs": "agree"}, "rates": {"about": "By transition-state theory, at kT/h over the highest in free energy of the top and the two sides, with no tunnelling, diffusion or count of equivalent paths. Where two fragments meet, a constant is per site, and is to be multiplied by both coverages. The adsorbate's atoms vibrate harmonically on a rigid slab, with imaginary modes and those under 50 cm⁻¹ raised to that, which understates the entropy of what is loosely bound.", "°C": [200, 300, 400], "forward": {"rev-vdW-DF2_zero_point_change_to_the_top_eV": -0.11, "rev-vdW-DF2_prefactor_over_the_top_at_300_°C_per_s": "6.6e+12", "log10_rate_constant_per_s": {"rev-vdW-DF2": [12.7, 12.8, 12.8], "r²SCAN+rVV10": [12.9, 13.0, 13.0], "optB88-vdW": [12.0, 12.2, 12.4], "RPBE": [11.6, 11.8, 12.0], "range": [1.3, 1.2, 1.0], "range_without_RPBE": [0.9, 0.8, 0.6]}}, "backward": {"rev-vdW-DF2_zero_point_change_to_the_top_eV": 0.0, "rev-vdW-DF2_prefactor_over_the_top_at_300_°C_per_s": "1.3e+13", "log10_rate_constant_per_s": {"rev-vdW-DF2": [5.2, 6.6, 7.6], "r²SCAN+rVV10": [4.7, 6.2, 7.3], "optB88-vdW": [4.5, 6.0, 7.1], "RPBE": [5.3, 6.7, 7.7], "range": [0.8, 0.7, 0.6], "range_without_RPBE": [0.7, 0.6, 0.5]}}, "from_the_gas": {"about": "Of an ideal gas that is trapped at every collision, and then either leaves or takes this step, on 15 sites a nm².", "collisions_per_site_and_s_at_10_Pa": [7800.0, 7100.0, 6600.0], "log10_chance_per_collision": {"rev-vdW-DF2": [0.0, 0.0, 0.0], "r²SCAN+rVV10": [0.0, 0.0, 0.0], "optB88-vdW": [0.0, 0.0, 0.0], "RPBE": [-0.6, -1.4, -2.0], "range": [0.6, 1.4, 2.0], "range_without_RPBE": [0.0, 0.0, 0.0]}}}, "in_rev-vdW-DF2": {"apart": {"PhEt*": "C to 1 Ru (×4); C to 2 Ru (×2)", "cyclo[C(CHCH3)CHCHCHCHCH]*": "C to 1 Ru (×6)", "H*": "H to 3 Ru"}, "along_the_path": {"before": {"eV_against_the_top_on_the_structures_mesh": -0.05, "parting_C5–H7_Å": 1.21, "bonded": "C to 1 Ru (×4); H to 1 Ru; C to 2 Ru (×3)"}, "top": {"eV_against_the_top_on_the_structures_mesh": 0.0, "parting_C5–H7_Å": 1.44, "bonded": "C to 1 Ru (×4); H to 1 Ru; C to 2 Ru (×3)"}, "after": {"eV_against_the_top_on_the_structures_mesh": -0.61, "parting_C5–H7_Å": 2.85, "bonded": "C to 1 Ru (×6); H to 2 Ru"}}, "at_the_top": {"bonds_to_the_slab_Å": {"C5–Ru(s)": [2.3], "H7–Ru(s)": [1.71], "C8–Ru(s)": [2.28], "C9–Ru(s)": [2.15], "C11–Ru(s)": [2.28, 2.51], "C13–Ru(s)": [2.39, 2.47], "C15–Ru(s)": [2.32, 2.47], "C17–Ru(s)": [2.14]}, "own_bonds_Å": {"C1–C5": 1.52, "C5–C8": 1.46, "C8–C9": 1.46, "C9–C11": 1.46, "C11–C13": 1.46, "C13–C15": 1.45, "C8–C17": 1.47, "C15–C17": 1.46}, "bader_charge_e": -0.59, "bader_charges_e": {"C1": 0.04, "C5": -0.07, "C8": -0.08, "C9": -0.12, "C11": -0.15, "C13": -0.14, "C15": -0.15, "C17": -0.12}, "work_function_eV": {"clean": 5.2, "with_it": 3.88}, "d_band_centre_of_the_bonded_atoms_when_clean_eV": -1.38, "largest_move_of_a_slab_atom_Å": 0.15, "wavenumbers_cm-1": "720i 63 89 95 178 209 243 260 314 335 391 424 474 513 522 541 600 640 707 745 765 812 828 855 882 941 943 965 1018 1046 1101 1112 1124 1172 1242 1282 1304 1337 1354 1358 1369 1392 1421 1430 1763 2904 2965 2981 2986 3004 3005 3027 3036 3068", "structure_Å": "C1 0.00 0.00 3.19; H2 -0.52 0.10 4.16; H3 1.08 -0.11 3.38; H4 -0.13 0.94 2.63; C5 -0.53 -1.20 2.42; H6 -0.24 -2.16 2.88; H7 0.51 -1.28 1.44; C8 -1.92 -1.21 1.97; C9 -2.72 0.01 1.88; H10 -2.29 0.91 2.33; C11 -4.18 -0.05 1.88; H12 -4.67 0.82 2.34; C13 -4.88 -1.32 1.96; H14 -5.80 -1.35 2.56; C15 -4.10 -2.54 1.88; H16 -4.53 -3.44 2.32; C17 -2.64 -2.49 1.87; H18 -2.13 -3.36 2.32; Ru(s) -0.59 -1.24 0.12; Ru(s) -2.87 0.16 -0.26; Ru(s) -5.56 0.12 0.07; Ru(s) -5.56 -2.63 0.08; Ru(s) -2.86 -2.65 -0.26"}}, "notes": ["No barrier was sought between the gas and its adsorbed state."], "run_times": ["a search for a fragment's poses with the learned potential PET-MAD (74 atoms): 465 s on 16 vCPUs (AMD EPYC).", "a search for a step's saddles with the learned potential PET-MAD (74 atoms): 587 s on 16 vCPUs (AMD EPYC).", "rev-vdW-DF2 search for a saddle and its ends in our DFT code, with the learned potential PET-MAD choosing the steps (74 atoms): 433 s on 16 vCPUs (AMD EPYC).", "rev-vdW-DF2 relaxation of a slab in our DFT code (56 atoms): 27 s on 16 vCPUs (AMD EPYC).", "rev-vdW-DF2 single point on a slab in our DFT code, with a search for lower electronic states, 3 runs (56 to 74 atoms): 19 to 386 s each on 16 vCPUs (AMD EPYC).", "r²SCAN+rVV10 single point on a slab in our DFT code, with a search for lower electronic states, 2 runs (56 to 74 atoms): 107 to 157 s each on 16 vCPUs (AMD EPYC).", "optB88-vdW single point on a slab in our DFT code, with a search for lower electronic states, 2 runs (56 to 74 atoms): 46 to 68 s each on 16 vCPUs (Intel Xeon).", "RPBE single point on a slab in our DFT code, with a search for lower electronic states, 2 runs (56 to 74 atoms): 29 to 58 s each on 16 vCPUs (AMD EPYC).", "searches for saddles and their ends with a learned potential, and not DFT (74 atoms): 18 s on one shared H100.", "rev-vdW-DF2 force constants of an adsorbate by finite differences in our DFT code, 3 runs (74 atoms): 528 to 1,484 s each on 16 vCPUs (Intel Xeon)."]}